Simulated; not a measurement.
{"formula": "Mn2FeIr9", "space_group": "P4/mmm", "property": "altermagnetism and spin splitting", "method": {"name": "r²SCAN", "program": "dft", "known_error": "Its classing of a given order agreed with a second analysis for all 137 antiferromagnets in our tests, so it is as sure as the calculated order and structure."}, "notes": ["In the calculated order, spins are opposed in all of the Fe–Mn pairs at 3.81 Å and in none of the Fe–Fe pairs at 3.81 Å. The real crystal's pattern can be another.", "The values leave out spin–orbit coupling.", "The remaining notes are on the crystal's structure and ground state.", "r²SCAN puts the magnetic metals Cr, Fe and Co too low in energy beside many of their compounds, so one that has been made can seem unstable, most of all where that element is among its competing phases.", "r²SCAN can give a metal moments that are too large, or that the real one lacks, and can choose the wrong order."], "values": {"is_altermagnet": false, "largest_spin_moment_within_a_sphere_μB": 3.43}, "structure": {"cell": {"a": 3.814, "c": 11.454}, "sites": [["Mn", "2g", 0, 0, 0.3322], ["Fe", "1a", 0, 0, 0], ["Ir", "1c", 0.5, 0.5, 0], ["Ir", "2e", 0, 0.5, 0.5], ["Ir", "2h", 0.5, 0.5, 0.3332], ["Ir", "4i", 0, 0.5, 0.1654]], "relaxed_in": "r²SCAN", "starting_structure": "a calculated one from the Alexandria database"}, "ground_state": {"method": "r²SCAN", "program": "dft", "energy_above_hull_meV_per_atom": 23, "magnetic_order": "antiferromagnetic"}, "notes_on_the_results": {"notes": ["It isn't an altermagnet, since a translation takes one spin's atoms to the other's, which makes the two spins' bands the same at every k-point. None of the orders that were searched is one."]}}